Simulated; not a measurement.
{"formula": "Sr3CaGe2", "space_group": "Ibam", "property": "surface energy and band edges", "of": {"face": "(1 2 1)", "termination": "Sr, with Sr at 0.49 Å and SrCa at 0.77 Å beneath it as cut"}, "method": {"name": "r²SCAN on a slab, with HSE06 for the band edges that are marked so", "program": "dft", "known_error": "In our tests on ten faces, ionisation energies were on average 0.4 eV off in HSE06 and 0.8 in r²SCAN, and up to 1.1 and 1.7 too low (MgO), and seven faces' affinities 0.3 and 0.4 eV off on average, and up to 0.9 and 1.2; the surface energy is untested."}, "notes": ["The band edges are the crystal's own, and leave out the face's states in the gap.", "The slab is bare and stoichiometric. A learned potential (PET-OMat) chose its cut and starting positions, from which r²SCAN relaxed it, with its middle held. A reconstruction may have been missed."], "caution": "Some of these results are doubtful; see the notes after them.", "values": {"surface_energy_J_per_m2": 0.53, "ionisation_energy_eV": 2.39, "electron_affinity_eV": 1.77, "ionisation_energy_hse06_eV": 2.55, "electron_affinity_hse06_eV": 1.79, "gap_at_face_eV": 0.5, "empty_surface_states_below_conduction_bottom_eV": 0.11, "tensile_surface_stress_averaged_over_directions_N_per_m": 1.1, "outer_atoms_move_out_from_slab_middle_A": {"Sr": -0.7}}, "structure": {"cell": {"a": 7.453, "b": 15.444, "c": 7.129}, "sites": [["Sr", "4a", 0, 0, 0.25], ["Sr", "8j", 0.1928, 0.3107, 0], ["Ca", "4b", 0.5, 0, 0.25], ["Ge", "8j", 0.2313, 0.6135, 0]], "relaxed_in": "r²SCAN", "starting_structure": "a calculated one from the Alexandria database", "slab": {"atoms": 60, "thickness_A": 21.4, "surface_cell": {"a": 9.29, "b": 10.31, "gamma": 88.6}}}, "ground_state": {"method": "r²SCAN", "program": "dft", "energy_above_hull_meV_per_atom": 68, "magnetic_order": "none"}, "notes_on_the_results": {"notes": ["The cut breaks 4.2 Sr–Ge (3.20 to 3.37 Å) and 2.1 Ca–Ge (3.04 Å) bonds per nm², besides 9.4 Sr–Sr (3.56 to 4.12 Å), 8.4 Sr–Ca (3.71 to 3.73 Å), 4.2 Sr–Ge (3.76 Å) and 1.0 Ca–Ca (3.56 Å) contacts, for the two new faces together.", "Another cut of this face, which the learned potential puts about as low or lower, wasn't calculated to the end or failed a check.", "The remaining notes are on the crystal's structure and ground state.", "At its size, the gap in r²SCAN is typically 20 to 40% too narrow, by our tests, and can be under half the real one."]}, "run_times": {"this_property": ["The learned potential PET-OMat, first guess at the structure, which DFT may not use (12 atoms): 14 s on 4 vCPUs (AMD EPYC).", "The learned potential PET-OMat, screening and relaxations of candidate slabs, 3 runs (at most 128 atoms): from 46 s (1 face) to 5.2 min (12 faces) on 16 vCPUs (AMD EPYC), summing to 7.2 min.", "r²SCAN relaxation in a fixed cell, 9 runs (cell with vacuum): from 18 s (24 atoms, 12 k-points, 4 steps) to 4.1 min (60 atoms, 9 k-points, 8 steps) on 16 vCPUs, summing to 12 min.", "r²SCAN single point, 10 runs: from 13 s (36 atoms, 4 k-points, cell with vacuum) to 49 s (60 atoms, 12 k-points, cell with vacuum) on 16 vCPUs, summing to 5.8 min.", "r²SCAN single point, 4 runs: from 36 s (12 atoms, 80 k-points) to 76 s (24 atoms, 16 k-points, cell with vacuum) on 4 vCPUs (Intel Xeon), summing to 3.7 min.", "r²SCAN single point with band energies, 4 runs (cell with vacuum): from 41 s (36 atoms, 16 k-points, bands at 16 k-points) to 95 s (60 atoms, 12 k-points, bands at 14 k-points) on 16 vCPUs, summing to 5.3 min.", "r²SCAN single point with band energies, 2 runs (12 atoms, 48 k-points, bands at 1 k-point): 32 to 35 s each on 4 vCPUs (Intel Xeon).", "HSE06 single point, 4 runs: from 20 s (12 atoms, 48 k-points) to 1.9 min (24 atoms, 9 k-points, cell with vacuum) on 16 vCPUs, summing to 4.6 min.", "Together these used 9.8 vCPU-hours.", "These runs were for 4 cuts of its faces together."]}}